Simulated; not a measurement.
{"formula": "NiSnTe", "space_group": "Pmn2_1", "property": "optical response and colour of a metal", "method": {"name": "r²SCAN", "program": "dft", "known_error": "In our tests on 21 metals, its reflectance near 633 nm missed the measured one by 4 percentage points in the median, but by 19 to 28 in copper, TiN and AuAl₂, and in an earlier test by 38 in VN."}, "notes": ["The spectrum is that of independent particles, without local fields or spin–orbit coupling. The free electrons' damping isn't calculated, but taken as 0.1 eV. The transitions between bands are smeared by 0.1 eV, and their lifetimes, which would smooth peaks and dips, are left out.", "A reflectance is a flat surface's at normal incidence, and the colour is that of its mirror reflection in daylight. They and ε are means over polarisations. The film is free-standing and has that mean ε, and the sunlight is AM1.5G. The sphere is far smaller than the wavelength, and a value for a range is a mean over photon energy.", "The lowest plasmon is taken as the first energy at which ε₁ rises through zero with an ε₂ under 2, or under 5 if that zero is sharp. The strongest peak of energy loss can lie far higher. Over 8 eV ε₁ often grazes zero, so the plasmon can be many eV wide, and another zero could have counted. Its energy hasn't been tested against measurement."], "structure": {"cell": {"a": 3.848, "b": 6.331, "c": 5.32}, "sites": [["Ni", "2a", 0, 0.2426, 0], ["Sn", "2a", 0, 0.6034, 0.223], ["Te", "2a", 0, 0.8836, 0.7839]], "relaxed_in": "r²SCAN", "starting_structure": "a calculated one from the Alexandria database"}, "values": {"unscreened_plasma_energy_of_free_electrons_eV": 3.2, "least_unscreened_plasma_energy_over_polarisations_eV": 2.84, "polarisation_of_plasmon_and_onset": "along a", "lowest_plasmon_eV": 16.81, "interband_onset_eV": null, "reflectance_percent": {"450 nm": 59, "550 nm": 58, "633 nm": 63, "650 nm": 63}, "permittivity_at_633_nm": {"ε1": 0.79, "ε2": 39}, "interband_ε2": {"0.5 eV": 20, "0.75 eV": 9.4, "1 eV": 17, "1.25 eV": 24, "1.5 eV": 37, "2 eV": 36, "3 eV": 19, "5 eV": 7.6}, "colour_CIELAB": {"L*": 81, "a*": 4, "b*": 1, "C*": 4}, "sunlight_absorbed_by_an_opaque_piece_percent": 43, "daylight_through_a_10_nm_film_percent": 16, "width_of_hyperbolic_range_eV": 0.0, "absorption_of_a_small_sphere_in_water_um2_per_um3": {"400 to 700 nm": 11, "700 to 1350 nm": 2.5}, "mean_interband_ε2_from_800_to_2500_nm": 20}, "ground_state": {"method": "r²SCAN", "program": "dft", "energy_above_hull_meV_per_atom": 19, "magnetic_order": "none"}, "notes_on_the_results": {"notes": ["The free electrons' plasma energy is 3.20 eV (3.7 along a, 2.9 along b and 2.8 along c). The plasmon is given for light polarised along a, where the crystal conducts best. That polarisation's ε₁ first rises through zero at 0.79 eV, but with an ε₂ of 12 that is too damped to count as a plasmon. The lowest zero that is sharp, or has little loss, is the plasmon at 16.81 eV.", "Up to 8 eV, the mean ε₂ of the transitions between bands has a local peak of 40 at 1.8 eV. For light polarised along a, the ε₂ of the transitions between bands is already over 1 at 0.3 eV, the lowest energy that is looked at, so no onset is given. A clear window, in which it stays under 1 just above the plasmon, is looked for only where the plasmon lies under 5 eV.", "At 633 nm, by axis, ε is 1.1 + 39i along a, −2.7 + 41i along b and 4.0 + 36i along c. Depending on the polarisation, it reflects 64% along a, 65% along b and 61% along c, a contrast of 4 points.", "The absorption of a small sphere of it in water has no strong, clear peak between 0.5 and 5 eV, but rises to 68 μm² per μm³ by 5 eV. The sphere's plasmon needs ε₁ near −3.5 and a small ε₂.", "From 1.93 eV to 2.73 eV, ε₁ is negative for one polarisation and positive for another, and that is the widest of several such stretches. But to count as hyperbolic it has to be larger in size than ε₂ in both, and no such range is 0.05 eV wide. Within that stretch it comes nearest at 2.48 eV, where ε is −3.1 + 21i along a, 1.1 + 24i along b and 3.5 + 24i along c.", "The remaining notes are on the crystal's structure and ground state.", "Another structure of this formula, one built by analogy in space group Pbca, lies 14 meV per atom below the crystal."]}, "run_times": {"this_property": ["r²SCAN single point with independent-particle optics (6 atoms, 480 k-points, 240-point k-mesh for the optics, 98 bands, k·p interpolation between the k-points): 92 s on 4 vCPUs (AMD EPYC)."]}}